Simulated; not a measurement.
{"formula": "AgAu2Zn", "space_group": "Immm", "property": "plasma frequency and Fermi velocity", "method": {"name": "r²SCAN", "program": "The DFT code and BoltzTraP2 26.3.1", "known_error": "In our tests on 28 metals, its plasma frequencies missed the measured ones by 13% in the median and were mostly too high, most of all in the magnets Fe and FeSn, at 1.7 and 2.6 times the measured."}, "notes": ["BoltzTraP2 interpolated the bands from 485 irreducible k-points. The sums over the Fermi surface are at 300 K, without spin–orbit coupling. The plasma frequency is Drude's, unscreened. All electrons are taken to have one mean free path λ, which isn't calculated. Correlations that make electrons heavier are left out."], "values": {"plasma_frequency_eV": 8.07, "rms_fermi_velocity_1e5_m_per_s": 12.0, "resistivity_times_mean_free_path_1e-16_ohm_m2": 9.47, "lowest_plasma_frequency_eV": 7.76, "highest_plasma_frequency_eV": 8.51, "resistivity_times_mean_free_path_along_best_axis_1e-16_ohm_m2": 8.79, "resistivity_times_mean_free_path_along_worst_axis_1e-16_ohm_m2": 9.98}, "structure": {"cell": {"a": 3.679, "b": 4.312, "c": 8.391}, "sites": [["Ag", "2a", 0, 0, 0], ["Au", "4j", 0.5, 0, 0.2706], ["Zn", "2c", 0.5, 0.5, 0]], "relaxed_in": "r²SCAN", "starting_structure": "a calculated one from the Alexandria database"}, "ground_state": {"method": "r²SCAN", "program": "dft", "energy_above_hull_meV_per_atom": 37, "magnetic_order": "none"}, "notes_on_the_results": {"notes": ["The plasma frequency is 8.51 eV along c, 7.93 along a and 7.76 along b, with a root mean square of 8.07. On their own k-mesh, these sums have 0.29 states per eV and atom at the Fermi level.", "The resistivity times λ is 8.79 × 10⁻¹⁶ Ω m² along c, 9.74 along a and 9.98 along b, with a harmonic mean of 9.47.", "The remaining notes are on the crystal's structure and ground state.", "The crystal's relaxation began in space group C2/m with 4 atoms in the primitive cell, and ended within 0.03 Å of the higher symmetry of space group Immm.", "The crystal lies 37 meV per atom above another structure of this formula, one built by analogy with a form of CuAgAu₂, in space group P4/mmm."]}, "run_times": {"this_property": ["r²SCAN single point with band energies, 3 runs (4 atoms, 768 k-points): from 20 s (bands at 202 k-points) to 30 s (bands at 485 k-points) on 4 vCPUs (Intel Xeon), summing to 74 s.", "BoltzTraP2, band interpolation and Boltzmann transport, 2 runs (4 atoms, 3 bands): 8 s (202 irreducible k-points) and 9 s (485 irreducible k-points) on 4 vCPUs (AMD EPYC).", "Together these used 6.1 vCPU-minutes."]}}